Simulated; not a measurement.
{"formula": "La12MgCu5", "space_group": "Immm", "property": "Bader charges", "method": {"name": "r²SCAN, with Bader's analysis of the density", "program": "our DFT code", "known_error": "In our tests on over 100 crystals, our DFT code's and VASP's mean charges of an element differed by 0.01 e in the median, and by about 0.3 e at most, in perchlorates, where our DFT code's match a calculation with all the electrons."}, "notes": ["Sites are numbered by element in the order of the structure's list, and are given only where an element's atoms differ by 0.05 e or more.", "A Bader charge is not an oxidation state: in a salt it's usually smaller, and in an alloy it also counts how the atoms share the space.", "Our own script averages the atoms' charges, and gives any maximum of the density on a bond between two like atoms of a non-metal or metalloid to those atoms.", "Electrons between the atoms, as in an electride, count as an atom's unless the density has a maximum there."], "values": {"mean_charges_e": {"La": 0.68, "Mg": -1.02, "Cu": -1.43}, "charges_of_unlike_sites_e": {"La1": 0.49, "La2": 0.72, "La3": 0.83, "Cu1": -1.61, "Cu2": -1.38, "Cu3": -1.39}, "mean_basin_volumes_Å3": {"La": 31.7, "Mg": 37.4, "Cu": 26.0}}, "structure": {"cell": {"a": 9.681, "b": 10.295, "c": 10.989}, "sites": [["La", "8l", 0, 0.1877, 0.2829], ["La", "8m", 0.3102, 0, 0.177], ["La", "8n", 0.2122, 0.3233, 0], ["Mg", "2a", 0, 0, 0], ["Cu", "2c", 0.5, 0.5, 0], ["Cu", "4h", 0, 0.3615, 0.5], ["Cu", "4j", 0.5, 0, 0.3838]], "relaxed_in": "r²SCAN", "starting_structure": "a calculated one from the Alexandria database"}, "ground_state": {"method": "r²SCAN", "program": "our DFT code", "energy_above_hull_meV_per_atom": 37, "magnetic_order": "none"}, "run_times": {"this_property": ["Our DFT code, r²SCAN single point with Bader charges (18 atoms, 192 k-points): 34 s on 16 vCPUs (AMD EPYC)."]}}